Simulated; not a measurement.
{"material": "amorphous Al₀.₈Tm₀.₂O₁.₅ on GaAs", "family": "amorphous insulators on silicon, germanium and other cubic channels", "design": {"channel": "GaAs", "host": "Al", "guest": "Tm", "share": 0.2, "nitrogen": 0}, "what": "one periodic stack of amorphous Al₀.₈Tm₀.₂O₁.₅ and GaAs(001), with two interfaces", "formula": "Al48Ga48Tm12As40O102", "method": "A stack is periodic, with two abrupt interfaces on GaAs(001), and has no native oxide, interlayer, hydrogen or fixed charge. Both of the channel's faces end in Ga. The insulator has just enough extra anions to take the electrons of the faces' cut bonds. The insulator was melted and quenched between the faces by the learned potential PET-MAD, with every mass set to 25 u, under restraints that keep the channel whole, its back bonds free of anions, the anions apart and the film unpolarised. Then r²SCAN relaxed it for up to about eight steps at one k-point, with the channel's inner planes held, and lined up the two sides by the potentials at their atoms. The insulator's edges are medians over 6 cells of the glass alone, which PET-MAD quenched and r²SCAN relaxed. They are from PBE0 with 1/ε∞ of exact exchange, in one snapshot of PET-MAD's zero-point and 300 K vibrations. The channel's edges are HSE06's at r²SCAN's lattice, with the valence edge raised as spin–orbit coupling raises r²SCAN's. The code is our DFT code, but for the channel's lattice and spin–orbit shift and the glass's ε∞, which are VASP's.", "check_against_measurements": {"summary": "This method failed its check, against internal photoemission from one group on 12 channels and photoemission from seven groups on silicon. Between channels, a change in the insulator's conduction edge over the channel's valence edge was 0.68 eV off (root mean square), where 0.5 was allowed and predicting no change gives 0.70. A change of insulator was 0.69 eV off for electrons, against 0.64, and 0.87 for holes, against 0.92. Without silica, both were about twice as far off as predicting no change. Against internal photoemission, the conduction edges of insulators other than silica lay 0.5 eV too low on silicon, on average, and 0.5 eV too high on germanium. Barriers for holes were 0.7 eV too high on average, and Al₂O₃'s and HfO₂'s on silicon 0.9 to 2.3 eV too high. Nine of the alloy channels weren't compared, SiGe among them. The channel's gap, which the barrier for electrons subtracts, is unchecked, as are the density, the permittivity and the bonds.", "properties": {}}, "known_limit": "Where our DFT code holds a lanthanide's 4f shell in the core, it uses pslibrary's PAW files with an added f projector. That projector was set by agreement with VASP, so a repeat in VASP isn't wholly independent.", "caveats": ["The potential feels no long-range field, and it sets where the ions near the interface end up, and so the interface's dipole. Melting eight pairs again in r²SCAN moved their mean barriers by up to 0.7 eV, and the standard errors leave that out.", "A stack has a gap if r²SCAN gives it over 0.3 eV at its one k-point. The others are averaged in, and the mean is unsound if they are the majority.", "The learned potential treated Tm as Lu. DFT has Tm with its 4f shell in the core, so the edges leave out any 4f levels.", "By our own rule, a cell is partly crystallised if its cations' strongest Bragg peak is over half a perfect crystal's. Glassy ones have 0.15 to 0.4 of it, and some lie between.", "The hybrid's gaps of these glasses can miss those of real films by about 2 eV either way. Silica's is 9.9 eV against a measured 8.9 (Afanas'ev and Stesmans, 2000)."], "against_photoemission": "This very pair wasn't compared. In the check's Al₂O₃ on GaAs, the insulator's conduction edge over the channel's valence edge is 0.12 eV below one group's measured value, and the barrier for holes is 1.19 eV above what follows from that group's gap of the insulator. This design may miss by another amount.", "this_stack": {"electron_barrier_ev": 2.389, "hole_barrier_ev": 3.295, "r2scan_gap_at_one_k_point_ev": 1.685}, "mean_of_all_stacks": {"electron_barrier_ev": 2.461, "hole_barrier_ev": 3.223, "percent_with_a_gap": 100.0}, "partly_crystallised": false, "strongest_bragg_peak_of_the_cations": 0.17, "mean_atom_of_the_channel_faces": {"bonds_to_insulator_anions": 1.938, "bonds_to_insulator_cations": 0.188, "bonds_along_the_face": 0.0, "share_with_under_four_bonds": 0.062}, "largest_force_left_ev_angstrom": 0.112, "quench_ps": 13.8, "structure_from_learned_potential": {"lattice_angstrom": [[11.336, 0.0, 0.0], [0.0, 11.336, 0.0], [0.0, 0.0, 31.712]], "sites_fractional": [["Ga", 0.977, 0.9567, 0.4452], ["Ga", 0.2419, 0.2677, 0.4577], ["Ga", 0.9694, 0.478, 0.4473], ["Ga", 0.2629, 0.7652, 0.4467], ["Ga", 0.4651, 0.9855, 0.4432], ["Ga", 0.7689, 0.2753, 0.4351], ["Ga", 0.532, 0.5438, 0.4582], ["Ga", 0.7461, 0.7574, 0.4441], ["As", 0.1212, 0.3766, 0.4062], ["As", 0.3525, 0.1299, 0.405], ["As", 0.1224, 0.8665, 0.3999], ["As", 0.3845, 0.6263, 0.4065], ["As", 0.6091, 0.3834, 0.4062], ["As", 0.8767, 0.1161, 0.4035], ["As", 0.6172, 0.8815, 0.4018], ["As", 0.8698, 0.623, 0.4026], ["Ga", 0.0022, 0.2487, 0.3584], ["Ga", 0.2446, 0.9996, 0.3575], ["Ga", 0.9976, 0.7433, 0.3569], ["Ga", 0.2535, 0.5023, 0.3604], ["Ga", 0.4908, 0.2473, 0.3599], ["Ga", 0.7462, 0.0, 0.3571], ["Ga", 0.4998, 0.749, 0.3579], ["Ga", 0.7449, 0.4968, 0.3582], ["As", 0.125, 0.125, 0.3128], ["As", 0.375, 0.375, 0.3128], ["As", 0.125, 0.625, 0.3128], ["As", 0.375, 0.875, 0.3128], ["As", 0.625, 0.125, 0.3128], ["As", 0.875, 0.375, 0.3128], ["As", 0.625, 0.625, 0.3128], ["As", 0.875, 0.875, 0.3128], ["Ga", 0.0, 0.0, 0.2681], ["Ga", 0.25, 0.25, 0.2681], ["Ga", 0.0, 0.5, 0.2681], ["Ga", 0.25, 0.75, 0.2681], ["Ga", 0.5, 0.0, 0.2681], ["Ga", 0.75, 0.25, 0.2681], ["Ga", 0.5, 0.5, 0.2681], ["Ga", 0.75, 0.75, 0.2681], ["As", 0.125, 0.375, 0.2234], ["As", 0.375, 0.125, 0.2234], ["As", 0.125, 0.875, 0.2234], ["As", 0.375, 0.625, 0.2234], ["As", 0.625, 0.375, 0.2234], ["As", 0.875, 0.125, 0.2234], ["As", 0.625, 0.875, 0.2234], ["As", 0.875, 0.625, 0.2234], ["Ga", 0.0, 0.25, 0.1787], ["Ga", 0.25, 0.0, 0.1787], ["Ga", 0.0, 0.75, 0.1787], ["Ga", 0.25, 0.5, 0.1787], ["Ga", 0.5, 0.25, 0.1787], ["Ga", 0.75, 0.0, 0.1787], ["Ga", 0.5, 0.75, 0.1787], ["Ga", 0.75, 0.5, 0.1787], ["As", 0.125, 0.125, 0.1341], ["As", 0.375, 0.375, 0.1341], ["As", 0.125, 0.625, 0.1341], ["As", 0.375, 0.875, 0.1341], ["As", 0.625, 0.125, 0.1341], ["As", 0.875, 0.375, 0.1341], ["As", 0.625, 0.625, 0.1341], ["As", 0.875, 0.875, 0.1341], ["Ga", 0.008, 0.9959, 0.09], ["Ga", 0.2568, 0.2461, 0.0903], ["Ga", 0.9974, 0.5024, 0.0897], ["Ga", 0.2533, 0.7513, 0.0894], ["Ga", 0.4998, 0.9997, 0.0919], ["Ga", 0.7498, 0.2588, 0.0873], ["Ga", 0.504, 0.4963, 0.0873], ["Ga", 0.7565, 0.7453, 0.0916], ["As", 0.1515, 0.3978, 0.0494], ["As", 0.3837, 0.1214, 0.0445], ["As", 0.145, 0.8833, 0.0411], ["As", 0.3847, 0.6317, 0.0455], ["As", 0.6298, 0.3872, 0.0359], ["As", 0.8986, 0.1387, 0.05], ["As", 0.6301, 0.8729, 0.0515], ["As", 0.8736, 0.6268, 0.043], ["Ga", 0.0488, 0.262, 0.0096], ["Ga", 0.318, 0.9629, 0.9962], ["Ga", 0.0265, 0.7371, 0.0067], ["Ga", 0.247, 0.5354, 0.9982], ["Ga", 0.5088, 0.2386, 0.9974], ["Ga", 0.7432, 0.0248, 0.0199], ["Ga", 0.5226, 0.7463, 0.0026], ["Ga", 0.7427, 0.5346, 0.9874], ["O", 0.7467, 0.4897, 0.5483], ["O", 0.6335, 0.9995, 0.7807], ["O", 0.4801, 0.2336, 0.7346], ["O", 0.1858, 0.6931, 0.8927], ["O", 0.7934, 0.7498, 0.6508], ["O", 0.1324, 0.4394, 0.6409], ["Tm", 0.8072, 0.5461, 0.7322], ["Al", 0.2435, 0.0275, 0.6104], ["Tm", 0.6174, 0.089, 0.7172], ["O", 0.266, 0.233, 0.7131], ["O", 0.8604, 0.855, 0.4691], ["Al", 0.315, 0.6013, 0.9045], ["O", 0.9008, 0.982, 0.7678], ["O", 0.0556, 0.1819, 0.6393], ["O", 0.1779, 0.5244, 0.5566], ["O", 0.1383, 0.1963, 0.965], ["O", 0.8659, 0.9318, 0.6022], ["Tm", 0.566, 0.4889, 0.6598], ["Al", 0.0165, 0.0251, 0.7267], ["O", 0.0313, 0.7594, 0.5555], ["O", 0.0113, 0.0252, 0.9316], ["Al", 0.5054, 0.9973, 0.6249], ["O", 0.8168, 0.7612, 0.735], ["O", 0.9404, 0.9784, 0.6808], ["O", 0.7383, 0.0599, 0.5341], ["Tm", 0.4447, 0.8955, 0.7981], ["O", 0.4804, 0.7768, 0.5507], ["Al", 0.0515, 0.6562, 0.9243], ["O", 0.4393, 0.6973, 0.9086], ["O", 0.5994, 0.8731, 0.632], ["Al", 0.8529, 0.1962, 0.8638], ["O", 0.1981, 0.5746, 0.7148], ["O", 0.9829, 0.0942, 0.5645], ["O", 0.5794, 0.8515, 0.8536], ["Tm", 0.8983, 0.8869, 0.5362], ["O", 0.401, 0.3812, 0.6677], ["Tm", 0.6234, 0.4228, 0.8469], ["O", 0.7935, 0.9672, 0.9681], ["O", 0.0584, 0.5045, 0.9067], ["Al", 0.0905, 0.5713, 0.6714], ["Al", 0.1818, 0.7908, 0.8452], ["Al", 0.9004, 0.2706, 0.716], ["Al", 0.8355, 0.1404, 0.5645], ["O", 0.5529, 0.4636, 0.9151], ["O", 0.3643, 0.928, 0.6191], ["O", 0.1254, 0.0173, 0.7759], ["O", 0.0398, 0.8737, 0.8393], ["Al", 0.26, 0.4749, 0.6014], ["O", 0.0433, 0.0009, 0.4948], ["Al", 0.9119, 0.9145, 0.937], ["Tm", 0.1228, 0.2675, 0.8405], ["Al", 0.9452, 0.4085, 0.9258], ["O", 0.3221, 0.4761, 0.8731], ["O", 0.8007, 0.2807, 0.5477], ["Al", 0.1571, 0.6741, 0.5371], ["Al", 0.1057, 0.3981, 0.5341], ["O", 0.0971, 0.8087, 0.7346], ["O", 0.4351, 0.5696, 0.7144], ["O", 0.6381, 0.1333, 0.9874], ["O", 0.7389, 0.085, 0.8479], ["Tm", 0.4183, 0.7367, 0.6099], ["O", 0.8199, 0.1632, 0.9182], ["O", 0.6619, 0.4106, 0.7127], ["O", 0.8043, 0.3399, 0.8475], ["O", 0.9434, 0.3056, 0.969], ["O", 0.4837, 0.3008, 0.8687], ["O", 0.5644, 0.2751, 0.5402], ["Al", 0.0072, 0.0036, 0.8089], ["O", 0.9922, 0.2807, 0.893], ["Tm", 0.6227, 0.6472, 0.5445], ["O", 0.2463, 0.7563, 0.5747], ["O", 0.6307, 0.2587, 0.7955], ["O", 0.9614, 0.5872, 0.6994], ["Al", 0.905, 0.7951, 0.8504], ["Al", 0.7015, 0.7744, 0.6932], ["O", 0.3502, 0.3782, 0.5753], ["Al", 0.6981, 0.9438, 0.87], ["O", 0.6466, 0.658, 0.4742], ["O", 0.107, 0.949, 0.6172], ["Tm", 0.4376, 0.8966, 0.9053], ["O", 0.851, 0.3705, 0.4706], ["O", 0.1368, 0.2544, 0.5094], ["O", 0.8994, 0.3468, 0.6645], ["O", 0.2595, 0.2048, 0.8844], ["O", 0.3151, 0.8679, 0.8501], ["O", 0.8302, 0.5022, 0.9414], ["O", 0.3029, 0.8008, 0.7623], ["O", 0.8854, 0.3708, 0.7562], ["Al", 0.4141, 0.3918, 0.9106], ["O", 0.1539, 0.6617, 0.8109], ["Al", 0.5724, 0.615, 0.9152], ["Al", 0.274, 0.1739, 0.9386], ["Al", 0.434, 0.3695, 0.5292], ["O", 0.7495, 0.7807, 0.5576], ["O", 0.5061, 0.1126, 0.6636], ["Al", 0.5926, 0.1144, 0.5333], ["O", 0.6756, 0.9138, 0.7138], ["O", 0.3605, 0.0211, 0.7544], ["O", 0.1205, 0.6273, 0.9774], ["O", 0.5075, 0.048, 0.4942], ["O", 0.9796, 0.1379, 0.8341], ["O", 0.9693, 0.669, 0.8703], ["Al", 0.7073, 0.0811, 0.9416], ["Al", 0.3221, 0.5104, 0.687], ["O", 0.6266, 0.6536, 0.9676], ["O", 0.9976, 0.366, 0.5731], ["O", 0.5503, 0.4774, 0.7845], ["O", 0.1642, 0.0101, 0.6994], ["Al", 0.9624, 0.0401, 0.6269], ["O", 0.363, 0.3332, 0.4832], ["Al", 0.8818, 0.4226, 0.8081], ["O", 0.4724, 0.0772, 0.8362], ["O", 0.0244, 0.1824, 0.7216], ["Al", 0.1141, 0.8003, 0.6012], ["O", 0.5525, 0.7265, 0.7848], ["O", 0.2922, 0.2334, 0.8045], ["Al", 0.3832, 0.2008, 0.8485], ["O", 0.4275, 0.8535, 0.975], ["O", 0.5141, 0.0506, 0.5744], ["Al", 0.1057, 0.1035, 0.5298], ["O", 0.0013, 0.4845, 0.5053], ["O", 0.7798, 0.8156, 0.8162], ["Tm", 0.3925, 0.9342, 0.5353], ["Al", 0.5388, 0.6044, 0.7511], ["Al", 0.986, 0.1748, 0.9358], ["O", 0.1847, 0.6814, 0.4849], ["O", 0.9756, 0.7767, 0.9509], ["Al", 0.1577, 0.1589, 0.6824], ["Al", 0.8707, 0.4106, 0.5281], ["Al", 0.5789, 0.3479, 0.7538], ["O", 0.3189, 0.0259, 0.9421], ["O", 0.6405, 0.6377, 0.708], ["O", 0.3564, 0.8834, 0.47], ["O", 0.8233, 0.1492, 0.6198], ["O", 0.3263, 0.5068, 0.95], ["O", 0.6648, 0.3507, 0.6225], ["Al", 0.7672, 0.8948, 0.7628], ["O", 0.5607, 0.6088, 0.6094], ["O", 0.7638, 0.1963, 0.702], ["Al", 0.6151, 0.1186, 0.8163], ["O", 0.3167, 0.5808, 0.6366], ["O", 0.6496, 0.6182, 0.8666], ["O", 0.2365, 0.0498, 0.5545], ["Al", 0.2241, 0.9317, 0.7429], ["O", 0.2789, 0.1513, 0.6416], ["Al", 0.3889, 0.2254, 0.6735], ["Al", 0.6762, 0.3589, 0.5664], ["Al", 0.1872, 0.6948, 0.7544], ["Tm", 0.9575, 0.7866, 0.6871], ["Al", 0.7428, 0.8381, 0.6089], ["Al", 0.6493, 0.7261, 0.828], ["Al", 0.3413, 0.1761, 0.7564], ["Al", 0.768, 0.2638, 0.6503], ["O", 0.3995, 0.2701, 0.9522], ["O", 0.6097, 0.9965, 0.9126], ["O", 0.0858, 0.7059, 0.6435], ["O", 0.8316, 0.879, 0.8901], ["O", 0.0351, 0.4344, 0.8238], ["O", 0.5056, 0.5035, 0.5139], ["Al", 0.0774, 0.5643, 0.8503], ["O", 0.7986, 0.5497, 0.7992], ["Al", 0.0179, 0.33, 0.6268]]}, "structure_after_r2scan": {"lattice_angstrom": [[11.336, 0.0, 0.0], [0.0, 11.336, 0.0], [0.0, 0.0, 31.712]], "sites_fractional": [["Ga", 0.9726, 0.9535, 0.4429], ["Ga", 0.2378, 0.2639, 0.4559], ["Ga", 0.9683, 0.477, 0.446], ["Ga", 0.2582, 0.7605, 0.445], ["Ga", 0.461, 0.9814, 0.441], ["Ga", 0.7659, 0.2718, 0.4348], ["Ga", 0.5306, 0.5391, 0.456], ["Ga", 0.7431, 0.7544, 0.4423], ["As", 0.1194, 0.376, 0.4048], ["As", 0.3501, 0.1287, 0.4037], ["As", 0.1204, 0.865, 0.3985], ["As", 0.3829, 0.6241, 0.4054], ["As", 0.6086, 0.3809, 0.4048], ["As", 0.8748, 0.1153, 0.4024], ["As", 0.6151, 0.8798, 0.4006], ["As", 0.8695, 0.6217, 0.4016], ["Ga", 0.0009, 0.2479, 0.3581], ["Ga", 0.2431, 0.9978, 0.357], ["Ga", 0.9962, 0.7423, 0.3562], ["Ga", 0.2527, 0.5015, 0.3602], ["Ga", 0.4896, 0.2453, 0.3596], ["Ga", 0.7447, 0.9988, 0.3568], ["Ga", 0.4978, 0.7471, 0.3575], ["Ga", 0.7449, 0.4957, 0.3578], ["As", 0.125, 0.125, 0.3128], ["As", 0.375, 0.375, 0.3128], ["As", 0.125, 0.625, 0.3128], ["As", 0.375, 0.875, 0.3128], ["As", 0.625, 0.125, 0.3128], ["As", 0.875, 0.375, 0.3128], ["As", 0.625, 0.625, 0.3128], ["As", 0.875, 0.875, 0.3128], ["Ga", 0.0, 0.0, 0.2681], ["Ga", 0.25, 0.25, 0.2681], ["Ga", 0.0, 0.5, 0.2681], ["Ga", 0.25, 0.75, 0.2681], ["Ga", 0.5, 0.0, 0.2681], ["Ga", 0.75, 0.25, 0.2681], ["Ga", 0.5, 0.5, 0.2681], ["Ga", 0.75, 0.75, 0.2681], ["As", 0.125, 0.375, 0.2234], ["As", 0.375, 0.125, 0.2234], ["As", 0.125, 0.875, 0.2234], ["As", 0.375, 0.625, 0.2234], ["As", 0.625, 0.375, 0.2234], ["As", 0.875, 0.125, 0.2234], ["As", 0.625, 0.875, 0.2234], ["As", 0.875, 0.625, 0.2234], ["Ga", 0.0, 0.25, 0.1787], ["Ga", 0.25, 0.0, 0.1787], ["Ga", 0.0, 0.75, 0.1787], ["Ga", 0.25, 0.5, 0.1787], ["Ga", 0.5, 0.25, 0.1787], ["Ga", 0.75, 0.0, 0.1787], ["Ga", 0.5, 0.75, 0.1787], ["Ga", 0.75, 0.5, 0.1787], ["As", 0.125, 0.125, 0.1341], ["As", 0.375, 0.375, 0.1341], ["As", 0.125, 0.625, 0.1341], ["As", 0.375, 0.875, 0.1341], ["As", 0.625, 0.125, 0.1341], ["As", 0.875, 0.375, 0.1341], ["As", 0.625, 0.625, 0.1341], ["As", 0.875, 0.875, 0.1341], ["Ga", 0.0068, 0.996, 0.0897], ["Ga", 0.2561, 0.246, 0.0897], ["Ga", 0.9964, 0.5022, 0.0891], ["Ga", 0.2517, 0.7516, 0.089], ["Ga", 0.4989, 0.9995, 0.0912], ["Ga", 0.7485, 0.2588, 0.0869], ["Ga", 0.503, 0.4958, 0.087], ["Ga", 0.7551, 0.7457, 0.0909], ["As", 0.1478, 0.3947, 0.048], ["As", 0.3782, 0.1172, 0.0431], ["As", 0.1402, 0.88, 0.0398], ["As", 0.3799, 0.6286, 0.045], ["As", 0.6253, 0.3838, 0.035], ["As", 0.8949, 0.1361, 0.0488], ["As", 0.6252, 0.8697, 0.0499], ["As", 0.8681, 0.6227, 0.0418], ["Ga", 0.0445, 0.2575, 0.0081], ["Ga", 0.3112, 0.957, 0.9945], ["Ga", 0.0201, 0.7336, 0.0052], ["Ga", 0.2405, 0.5332, 0.9969], ["Ga", 0.5029, 0.2348, 0.996], ["Ga", 0.7385, 0.0225, 0.0187], ["Ga", 0.5166, 0.7412, 0.001], ["Ga", 0.736, 0.5297, 0.9855], ["O", 0.7431, 0.4859, 0.5459], ["O", 0.6272, 0.9928, 0.7785], ["O", 0.4732, 0.2254, 0.7325], ["O", 0.1753, 0.6825, 0.8898], ["O", 0.7821, 0.7443, 0.6486], ["O", 0.127, 0.4308, 0.6382], ["Tm", 0.7997, 0.5355, 0.7305], ["Al", 0.234, 0.0227, 0.607], ["Tm", 0.6107, 0.0804, 0.7147], ["O", 0.2592, 0.2248, 0.7101], ["O", 0.8566, 0.8532, 0.4664], ["Al", 0.3054, 0.5929, 0.9032], ["O", 0.892, 0.9748, 0.7652], ["O", 0.0489, 0.1729, 0.636], ["O", 0.1738, 0.5191, 0.5547], ["O", 0.1331, 0.191, 0.9634], ["O", 0.8582, 0.9265, 0.6004], ["Tm", 0.5582, 0.4832, 0.6575], ["Al", 0.0094, 0.0166, 0.7243], ["O", 0.0262, 0.7537, 0.5521], ["O", 0.0043, 0.0175, 0.9302], ["Al", 0.4966, 0.9955, 0.6213], ["O", 0.8109, 0.7515, 0.7331], ["O", 0.9332, 0.9703, 0.6785], ["O", 0.732, 0.0558, 0.5311], ["Tm", 0.435, 0.89, 0.7957], ["O", 0.4742, 0.7708, 0.5475], ["Al", 0.0403, 0.6486, 0.923], ["O", 0.4297, 0.6898, 0.9062], ["O", 0.5895, 0.8717, 0.6271], ["Al", 0.8464, 0.1863, 0.8624], ["O", 0.1897, 0.567, 0.7118], ["O", 0.9743, 0.0863, 0.5602], ["O", 0.5697, 0.8475, 0.8517], ["Tm", 0.8934, 0.885, 0.5346], ["O", 0.3927, 0.374, 0.6643], ["Tm", 0.6217, 0.4197, 0.8434], ["O", 0.7853, 0.9621, 0.9667], ["O", 0.05, 0.4971, 0.9055], ["Al", 0.0824, 0.5629, 0.6684], ["Al", 0.1722, 0.7834, 0.843], ["Al", 0.8946, 0.262, 0.7137], ["Al", 0.829, 0.1367, 0.5617], ["O", 0.5467, 0.4566, 0.9119], ["O", 0.3565, 0.9244, 0.6143], ["O", 0.1158, 0.0066, 0.7729], ["O", 0.0294, 0.8652, 0.8372], ["Al", 0.2557, 0.4674, 0.5994], ["O", 0.0427, 0.9972, 0.4912], ["Al", 0.9027, 0.9084, 0.9355], ["Tm", 0.1161, 0.2605, 0.8391], ["Al", 0.9386, 0.4, 0.9245], ["O", 0.3116, 0.467, 0.872], ["O", 0.7949, 0.2763, 0.5436], ["Al", 0.1515, 0.6674, 0.5343], ["Al", 0.1018, 0.3935, 0.5324], ["O", 0.0906, 0.7993, 0.731], ["O", 0.4276, 0.5612, 0.7116], ["O", 0.6331, 0.1312, 0.9861], ["O", 0.7301, 0.0778, 0.8464], ["Tm", 0.4131, 0.7325, 0.6073], ["O", 0.8132, 0.1547, 0.9166], ["O", 0.6559, 0.4005, 0.7097], ["O", 0.7994, 0.3291, 0.846], ["O", 0.9372, 0.298, 0.9676], ["O", 0.4774, 0.2964, 0.8642], ["O", 0.5601, 0.2722, 0.5366], ["Al", 0.9985, 0.995, 0.8066], ["O", 0.9871, 0.2718, 0.8917], ["Tm", 0.6187, 0.6433, 0.5425], ["O", 0.241, 0.7508, 0.5714], ["O", 0.6288, 0.2516, 0.7921], ["O", 0.9517, 0.5781, 0.6954], ["Al", 0.8944, 0.7871, 0.849], ["Al", 0.6956, 0.7634, 0.6926], ["O", 0.3432, 0.3716, 0.5715], ["Al", 0.6875, 0.9391, 0.8692], ["O", 0.6441, 0.6532, 0.471], ["O", 0.0988, 0.9419, 0.6136], ["Tm", 0.4274, 0.8891, 0.9036], ["O", 0.8493, 0.3706, 0.4679], ["O", 0.1318, 0.251, 0.5065], ["O", 0.8938, 0.339, 0.6622], ["O", 0.2551, 0.198, 0.8824], ["O", 0.3051, 0.861, 0.8481], ["O", 0.8245, 0.496, 0.9398], ["O", 0.2957, 0.7924, 0.7596], ["O", 0.8832, 0.3623, 0.754], ["Al", 0.4095, 0.3828, 0.9072], ["O", 0.1444, 0.6551, 0.8085], ["Al", 0.5633, 0.6081, 0.9133], ["Al", 0.2685, 0.168, 0.9369], ["Al", 0.4293, 0.3653, 0.5262], ["O", 0.7441, 0.7782, 0.5552], ["O", 0.4985, 0.1082, 0.6605], ["Al", 0.5865, 0.1113, 0.5304], ["O", 0.6655, 0.9027, 0.7118], ["O", 0.352, 0.0132, 0.7513], ["O", 0.1136, 0.624, 0.9757], ["O", 0.5023, 0.0442, 0.4913], ["O", 0.9719, 0.1296, 0.832], ["O", 0.9588, 0.661, 0.8686], ["Al", 0.6988, 0.0756, 0.9403], ["Al", 0.314, 0.5026, 0.6846], ["O", 0.618, 0.6469, 0.9656], ["O", 0.9922, 0.3584, 0.5704], ["O", 0.5409, 0.4691, 0.7814], ["O", 0.1574, 0.0016, 0.6963], ["Al", 0.9541, 0.0333, 0.6254], ["O", 0.3607, 0.3315, 0.4792], ["Al", 0.8759, 0.4109, 0.8064], ["O", 0.465, 0.0717, 0.8325], ["O", 0.0188, 0.1737, 0.7182], ["Al", 0.1083, 0.7929, 0.5981], ["O", 0.5437, 0.7202, 0.7825], ["O", 0.2836, 0.2247, 0.8019], ["Al", 0.3764, 0.1947, 0.8456], ["O", 0.4195, 0.8463, 0.9734], ["O", 0.5052, 0.0499, 0.571], ["Al", 0.0993, 0.0998, 0.527], ["O", 0.9985, 0.4819, 0.5038], ["O", 0.7713, 0.8056, 0.8139], ["Tm", 0.3862, 0.9296, 0.5331], ["Al", 0.5286, 0.5974, 0.7492], ["Al", 0.9798, 0.1669, 0.9348], ["O", 0.1786, 0.6725, 0.4817], ["O", 0.9661, 0.7703, 0.9493], ["Al", 0.1505, 0.1504, 0.6797], ["Al", 0.8681, 0.4068, 0.5265], ["Al", 0.5726, 0.3396, 0.7512], ["O", 0.3118, 0.0197, 0.9404], ["O", 0.6327, 0.6275, 0.7063], ["O", 0.3518, 0.8796, 0.4668], ["O", 0.8174, 0.1456, 0.6168], ["O", 0.321, 0.5033, 0.9493], ["O", 0.6598, 0.3457, 0.6194], ["Al", 0.7592, 0.8864, 0.761], ["O", 0.555, 0.6037, 0.6066], ["O", 0.7584, 0.1876, 0.6991], ["Al", 0.6091, 0.1128, 0.8137], ["O", 0.3122, 0.5742, 0.6342], ["O", 0.64, 0.6145, 0.8646], ["O", 0.2292, 0.0462, 0.5513], ["Al", 0.2159, 0.9225, 0.7399], ["O", 0.2709, 0.1452, 0.6383], ["Al", 0.3802, 0.2184, 0.6704], ["Al", 0.6717, 0.3551, 0.5635], ["Al", 0.1793, 0.6865, 0.7521], ["Tm", 0.9498, 0.7776, 0.6839], ["Al", 0.7339, 0.8341, 0.6069], ["Al", 0.6381, 0.7223, 0.8263], ["Al", 0.334, 0.1683, 0.7538], ["Al", 0.7608, 0.2582, 0.6482], ["O", 0.3957, 0.2633, 0.9493], ["O", 0.5998, 0.9911, 0.9117], ["O", 0.0782, 0.697, 0.6399], ["O", 0.8217, 0.8732, 0.8883], ["O", 0.0277, 0.4286, 0.8226], ["O", 0.5021, 0.4993, 0.5112], ["Al", 0.0701, 0.5582, 0.8493], ["O", 0.7835, 0.5316, 0.7981], ["Al", 0.0116, 0.3216, 0.6245]]}, "definitions": "The barrier for holes is the channel's valence edge less the insulator's, and that for electrons is the insulator's conduction edge less the channel's. By our own rule, the glass's valence edge passes over one filled level for every 20 anions, which in oxides usually puts it 0.2 to 0.7 eV under the highest, and with nitrogen can put it further. Its conduction edge passes over up to as many empty levels that are spread over fewer than ten atoms.", "run_times": ["r²SCAN and HSE06 on the channel's crystal in our DFT code (8 atoms): 46 s on 16 vCPUs (Intel Xeon).", "melt, quench and vibrations of the glass with PET-MAD, 6 runs (115 atoms): 1,671 to 4,389 s each on 4 vCPUs (AMD EPYC, Intel Xeon).", "r²SCAN relaxation of the glass in our DFT code, 6 runs (115 atoms): 148 to 397 s each on 16 vCPUs (AMD EPYC, Intel Xeon).", "levels of the glass in our DFT code, once with HSE06 and twice with dielectric-dependent PBE0, 6 runs (115 atoms): 189 to 371 s each on 16 vCPUs (AMD EPYC, Intel Xeon).", "melt and quench of the insulator on the channel with PET-MAD, 10 runs (250 atoms): 605 to 2,055 s each on 16 vCPUs (AMD EPYC, Intel Xeon).", "r²SCAN relaxation of the stack in our DFT code, 10 runs (250 atoms): 221 to 804 s each on 16 vCPUs (AMD EPYC, Intel Xeon)."]}